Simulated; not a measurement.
{"formula": "KCaBr3", "space_group": "Pnma", "property": "dielectric response", "method": {"name": "r²SCAN perturbation theory for the field, and r²SCAN+rVV10 finite displacements for the vibrations, at 0 K", "program": "dft", "known_error": "In our tests against measurements, in r²SCAN, electronic permittivities of main-group and closed-shell compounds were typically 4% too high (65 crystals), and static ones under 20 were 4% off (85, mostly measured at room temperature)."}, "notes": ["The indices and the reflectance, at normal incidence, hold well below the gap and above the vibrations, and the polarisability is by Clausius and Mossotti's relation. A single permittivity is a mean over directions, and the single index and the reflectance follow from the mean electronic permittivity. The principal indices are listed lowest first, and the birefringence is their spread.", "Tensors have x along a and y in the plane of a and b, and a Born tensor is that of the atom at its site's listed position, with a row for each direction of the field. An element's sites are numbered in the structure's order.", "The listed frequencies are harmonic, at Γ and transverse, with each degenerate set given once. Stability away from Γ wasn't calculated.", "The remaining notes are on the crystal's structure and ground state.", "The gap of a halide in r²SCAN+rVV10 is typically 25 to 35% too narrow, by our tests."], "structure": {"cell": {"a": 8.004, "b": 10.889, "c": 7.442}, "sites": [["K", "4c", 0.086, 0.25, 0.4676], ["Ca", "4a", 0, 0, 0], ["Br", "4c", 0.4703, 0.25, 0.6145], ["Br", "8d", 0.1927, 0.5562, 0.6842]], "relaxed_in": "r²SCAN+rVV10", "starting_structure": "a calculated one from the Materials Cloud three-dimensional crystals database, as copied in the data set Massive Atomic Diversity"}, "values": {"static_permittivity": 6.54, "electronic_permittivity": 2.88, "ionic_permittivity": 3.66, "refractive_index": 1.7, "principal_refractive_indices": [1.692, 1.698, 1.701], "birefringence": 0.009, "reflectance_below_the_gap": 0.067, "electronic_polarisability_Å3_per_formula_unit": 14.9, "static_permittivity_tensor": [[6.11, 0, 0], [0, 7.26, 0], [0, 0, 6.24]], "electronic_permittivity_tensor": [[2.89, 0, 0], [0, 2.88, 0], [0, 0, 2.86]], "born_charges_e": [{"site": "K", "mean": 1.18, "tensor": [[1.18, 0, 0.04], [0, 1.19, 0], [0.03, 0, 1.17]]}, {"site": "Ca", "mean": 2.37, "tensor": [[2.42, -0.03, -0.1], [-0.04, 2.37, -0.12], [0.11, 0.13, 2.31]]}, {"site": "Br1", "mean": -1.17, "tensor": [[-0.8, 0, -0.07], [0, -1.78, 0], [-0.03, 0, -0.94]]}, {"site": "Br2", "mean": -1.19, "tensor": [[-1.4, 0.05, 0.44], [0.04, -0.89, -0.02], [0.44, -0.03, -1.27]]}], "infrared_active_frequencies_cm-1": [43, 44, 52, 57, 61, 67, 69, 76, 79, 80, 85, 100, 110, 112, 130, 131, 192, 193, 193, 200, 204, 204, 209, 220, 223], "permittivity_that_each_adds": [0.05, 0.33, 0.11, 0.1, 0.07, 0.0, 0.09, 0.03, 0.06, 0.13, 0.15, 0.49, 0.27, 0.05, 0.3, 0.1, 0.34, 0.05, 0.48, 0.08, 0.09, 0.3, 0.01, 0.0, 0.0], "other_optical_frequencies_cm-1": [27, 45, 46, 47, 56, 58, 59, 61, 61, 65, 66, 72, 73, 74, 82, 93, 98, 105, 108, 111, 111, 122, 124, 125, 131, 133, 151, 153, 157, 191, 200, 208], "highest_polar_longitudinal_frequency_cm-1": 248}, "ground_state": {"method": "r²SCAN+rVV10", "program": "dft", "energy_above_hull_meV_per_atom": 9, "magnetic_order": "none"}, "notes_on_the_results": {"notes": ["Of the 3.66 that the ions add to the mean permittivity, 0.49 comes from the vibration at 100 cm⁻¹ (kinetic energy 62% K and 37% Br), 0.48 from that at 193 cm⁻¹ (65% Ca and 35% Br) and 0.34 from that at 192 cm⁻¹ (66% Ca and 34% Br). The lowest vibration that adds 0.1 or more is at 44 cm⁻¹ (82% Br and 14% Ca), and adds 0.33. The polar vibrations' mean frequency, weighted by what each adds and taken over inverse squares, is 88 cm⁻¹.", "The lowest optical vibration's kinetic energy is 80% Br and 12% K, and the highest one's 94% Ca.", "The structure's symmetry forbids piezoelectricity.", "The remaining notes are on the crystal's structure and ground state.", "The crystal lies 9 meV per atom above another structure of this formula, one from the Materials Project in space group Cmcm."]}, "run_times": {"this_property": ["r²SCAN+rVV10 finite-difference Γ-point phonons with their ground state (20 atoms, 3×3×3 k-mesh): 1.7 min on 16 vCPUs (Intel Xeon).", "r²SCAN DFPT permittivity and Born charges with their ground state (20 atoms, 3×3×3 k-mesh, further k-points of its own for the field's response): 17 s on 16 vCPUs (AMD EPYC).", "Together these used 31 vCPU-minutes."]}}